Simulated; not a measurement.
{"property": "how strain changes a point defect's energies", "host": "bcc W", "formula": "W", "defect": "Mn on a site of W", "symbol": "Mn_W", "method": "Plane-wave PAW DFT, in a supercell of 128 sites with 6×6×6 k-points, Methfessel–Paxton smearing of 0.2 eV and the defect's own symmetry, at 0 K and without vibrations, dispersion or spin–orbit coupling. It started on that site and was rattled and relaxed, and no other site was searched. PBEsol relaxed the atoms to 0.005 eV/Å without strain, and to 0.01 at each strain of the series. r²SCAN and RPBE each moved the atoms again, without strain. Each method has its own lattice and elastic constants, and its cutoff's middle is 390 eV in PBEsol, 570 eV in r²SCAN and 390 eV in RPBE. Each relaxed cell was searched for lower electronic states of that symmetry. A strained one starts from the unstrained structure and magnetic order, so another form may come lower under strain. Dipoles come from the stress less the perfect supercell's, averaged over the defect's own symmetry.", "known_error": "On about 4×4×4 k-points the main method (PBEsol, or RPBE in Fe, Co and Ni) missed 63 measured volumes of solutes and vacancies in elemental metals by just over 25% of their mean size on average, with every clear sign right, which narrowly fails a mark that was set beforehand. It was worst in iron and for both vacancies that were checked, whose contractions came out about twice the measured ones. No compound was checked. The series' departures from straight lines depend on the k-mesh, and are unsure.", "definitions": "Strain and stress are positive in tension. The conventional cell's a lies along x and its b in the plane of x and y, and tensors are listed as xx, yy, zz, yz, xz and xy. The elastic dipole is minus the formation energy's slope in the strain, with the atoms' chemical potentials fixed. The relaxation volume is that energy's slope in the pressure, where 1 Å³ is 6.24 meV/GPa. It's the crystal's change of volume at a fixed number of sites. An atom's listed neighbours are only its nearest, and may leave out bonds that are over about a tenth longer. Under biaxial strain the crystal is a film on the named plane with a free face, and under uniaxial stress a bar along the named direction with free sides, both by linear elasticity.", "notes": ["In PBEsol the program doubted the state or energy of the defect (unfinished_search).", "In RPBE the program doubted the state or energy of the defect (unfinished_search)."], "host_crystal": {"space_group": "Im-3m", "a_b_c_Å": {"PBEsol": [3.154, 3.154, 3.154], "r²SCAN": [3.169, 3.169, 3.169], "RPBE": [3.197, 3.197, 3.197]}, "volume_per_atom_Å3": {"PBEsol": 15.69, "r²SCAN": 15.91, "RPBE": 16.34}, "bulk_modulus_GPa": {"PBEsol": 322, "r²SCAN": 319, "RPBE": 293}, "elastic_constants_in_PBEsol_GPa": {"C11": 549, "C12": 209, "C44": 149}}, "structure_in_PBEsol": {"point_group_within_0.04_Å": "m-3m", "in_words": "One Mn has 8 W at 2.71 Å, and lies on a site of W, which in the perfect crystal has 8 neighbours at a mean 2.73 Å. The largest moments, in μB, are 2.04 on Mn.", "nearest_atoms_Å": ["Mn 0.00 0.00 0.00", "W 1.57 1.57 -1.57", "W -1.57 -1.57 1.57", "W -1.57 -1.57 -1.57", "W -1.57 1.57 -1.57", "W 1.57 1.57 1.57", "W 1.57 -1.57 -1.57", "W 1.57 -1.57 1.57", "W -1.57 1.57 1.57"]}, "change_in_the_cell's_moment_μB": {"PBEsol": 2.2, "r²SCAN": 3.2, "RPBE": 2.7}, "guest's_moment_μB": {"PBEsol": 2.0, "r²SCAN": 3.1, "RPBE": 2.5}, "Bader_charges_and_volumes_in_PBEsol": "Mn +0.14 e and 11.7 Å³", "elastic_dipole_eV": {"PBEsol": [-7.1, -7.1, -7.1, 0.0, 0.0, 0.0], "r²SCAN": [-4.4, -4.4, -4.4, 0.0, 0.0, 0.0], "RPBE": [-5.3, -5.3, -5.3, 0.0, 0.0, 0.0]}, "relaxation_volume_Å3": {"PBEsol": -3.5, "r²SCAN": -2.2, "RPBE": -2.9}, "slopes_of_the_formation_energy": {"meV_per_%_of_biaxial_strain": {"(1 1 0)": {"PBEsol": 82, "r²SCAN": 52, "RPBE": 63}}, "meV_per_%_of_strain_under_uniaxial_stress": {"[1 0 0]": {"PBEsol": 32, "r²SCAN": 21, "RPBE": 24}}}, "agreement_of_the_methods": "Each of the defect's volumes and slopes has 3 methods. Of the 3 that aren't close to zero, they agree on every sign, and their range is a median 36% of the largest size.", "series_in_PBEsol": {"hydrostatic_pressure": {"volume_change_%": [-1.5, 0.0, 1.5], "pressure_GPa": [5.0, 0.0, -4.67], "defect": {"change_in_formation_energy_meV": [-112, 0, 100], "mean_distance_from_Mn_to_its_8_nearest_W_Å": [2.699, 2.715, 2.732]}}, "biaxial_strain_on_(1 1 0)": {"strain_%": [-2.0, -1.0, 0.0, 1.0, 2.0], "stress_GPa": [-12.59, -5.97, 0.0, 5.35, 10.14], "volume_change_per_unit_strain": 1.17, "defect": {"change_in_formation_energy_meV": [-208, -94, 0, 72, 125], "mean_distance_from_Mn_to_its_8_nearest_W_Å": [2.691, 2.703, 2.715, 2.728, 2.741]}}, "uniaxial_stress_along_[1 0 0]": {"strain_%": [-1.0, 0.0, 1.0], "stress_GPa": [-4.45, 0.0, 4.21], "volume_change_per_unit_strain": 0.45, "defect": {"change_in_formation_energy_meV": [-38, 0, 26], "mean_distance_from_Mn_to_its_8_nearest_W_Å": [2.711, 2.715, 2.72]}}}, "run_times": ["PBEsol relaxation, in the DFT code (128 atoms): 70 s on 32 vCPUs (AMD EPYC).", "PBEsol relaxation and search for lower states of the perfect supercell, in the DFT code (128 atoms): 66 s on 32 vCPUs (AMD EPYC).", "PBEsol relaxation and search for lower states, in the DFT code (128 atoms): 637 s on 32 vCPUs (Intel Xeon).", "PBEsol relaxations and searches for lower states under strain of the perfect supercell, in the DFT code, 3 runs (128 atoms): 230 to 774 s each on 32 vCPUs (AMD EPYC).", "PBEsol relaxations and searches for lower states under strain, in the DFT code, 3 runs (128 atoms): 794 to 2,059 s each on 32 vCPUs (AMD EPYC).", "r²SCAN relaxation and search for lower states of the perfect supercell, in the DFT code (128 atoms): 233 s on 32 vCPUs (AMD EPYC).", "r²SCAN relaxation and search for lower states, in the DFT code (128 atoms): 513 s on 32 vCPUs (AMD EPYC).", "RPBE relaxation and search for lower states of the perfect supercell, in the DFT code (128 atoms): 68 s on 32 vCPUs (AMD EPYC).", "RPBE relaxation and search for lower states, in the DFT code (128 atoms): 415 s on 32 vCPUs (AMD EPYC)."]}